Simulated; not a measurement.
{"formula": "AsS2", "space_group": "P-1", "property": "spin–orbit splittings at the band edges", "method": {"name": "r²SCAN with spin–orbit coupling", "program": "dft", "known_error": "In our tests on 11 semiconductors with no atom heavier than tellurium, r²SCAN's split-off energies were typically 5% under the measured ones (in Carrier and Wei, arXiv:cond-mat/0403409), while its gaps are usually too narrow, and its spin splittings have had only one test against measurement (Sakano et al., arXiv:1205.3005)."}, "notes": ["The bands, and so the gap, were made self-consistent with spin–orbit coupling, with no atom moved.", "The crystal has an inversion, which with time reversal keeps every level twofold, so no band's spins are split.", "Coordinates of k are in the reciprocal axes of the conventional cell.", "The remaining notes are on the crystal's structure and ground state.", "The gap in r²SCAN+rVV10 is typically 20 to 30% too narrow, by our tests."], "caution": "The crystal's structure or ground state is in some doubt; see the notes after the results.", "values": {"r²SCAN_gap_without_the_coupling_eV": 1.72, "r²SCAN_gap_with_the_coupling_eV": 1.71, "valence_top_at": "near k = (−0.18, 0.33, 0.39)", "conduction_bottom_at": "near k = (0.14, −0.2, 0.36)", "valence_spin_splitting_meV": 0, "valence_spin_splitting_coefficient_α_eV_Å": 0, "conduction_spin_splitting_meV": 0, "conduction_spin_splitting_coefficient_α_eV_Å": 0}, "structure": {"cell": {"a": 3.878, "b": 5.65, "c": 7.351, "alpha": 68.69, "beta": 75.16, "gamma": 83.05}, "sites": [["As", "2i", 0.2328, 0.427, 0.2235], ["S", "2i", 0.2674, 0.7641, 0.9393], ["S", "2i", 0.4727, 0.3548, 0.6394]], "relaxed_in": "r²SCAN+rVV10", "starting_structure": "a calculated one from the Alexandria database"}, "ground_state": {"method": "r²SCAN+rVV10", "program": "dft", "energy_above_hull_meV_per_atom": 78, "magnetic_order": "none"}, "notes_on_the_results": {"notes": ["Without the coupling, neither edge is a threefold level that lies clear of the other bands, so no split-off energy is given.", "The remaining notes are on the crystal's structure and ground state.", "Another structure of this formula, one from OQMD in space group C2, whose strongest bonds, judged by their lengths, form layers, lies 62 meV per atom below the crystal.", "Another structure of this formula, one from the Materials Project in space group P2_1, lies 59 meV per atom below the crystal."]}, "run_times": {"this_property": ["r²SCAN single point, 2 runs (6 atoms): 9 s (72 k-points) and 17 s (300 k-points) on 4 vCPUs (AMD EPYC).", "r²SCAN single point with band energies (6 atoms, 72 k-points, bands at 261 k-points): 6 s on 16 vCPUs (AMD EPYC).", "r²SCAN single point with band energies, 3 runs (6 atoms, 72 k-points): from 7 s (bands at 15 k-points) to 14 s (bands at 134 k-points) on 4 vCPUs (AMD EPYC), summing to 30 s.", "r²SCAN+SOC single point with band energies (6 atoms, 72 k-points, with a search for the band edges over many further k-points): 9 s on 16 vCPUs (AMD EPYC).", "Together these used 7.7 vCPU-minutes."]}}